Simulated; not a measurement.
{"formula": "Na2Ba4W2O11", "space_group": "Amm2", "property": "relaxed structure and formation energy", "method": {"name": "r²SCAN", "program": "dft", "known_error": "On oxides and halides in our tests, it missed measured formation enthalpies by 0.07 eV per atom and volumes by 1% on average. Its competing phases and elements may have used any of our builds. Put on one zero, their energies agreed within 0.13 meV per atom in nine of ten, but about one magnetic run in fifty ended in another state."}, "notes": ["A learned potential took the relaxation's first steps, and DFT finished it. No distortion of lower symmetry was looked for, except any that an order of spins or orbitals brings, so the crystal may be unstable against one.", "The values with spin–orbit coupling rest on a further run, with no atom moved. All the others leave it out.", "The hull is built from a list of measured and predicted phases of these elements, in the same method. Most of those were relaxed by a learned potential and then loosely by DFT, which in a few left the potential's cell as it was.", "In our tests the cohesive energies of 22 transition metals missed by 0.4 eV per atom on average, and a compound carries its elements' errors in proportion.", "A label such as Na1 counts that element's sites, in the structure's order.", "The formation energy is relative to bcc Na, bcc Ba, bcc W and O₂ molecules.", "Our list of phases has no other structure of this formula, so none was compared.", "The relaxed crystal is itself among the listed phases, one from the Materials Project.", "In a wide-gap oxide of Ti, V, Nb, Ta, Mo or W, the gap in r²SCAN is typically 0 to 15% below the measured edge of absorption, by our tests."], "values": {"formation_energy_eV_per_atom": -2.775, "energy_above_hull_meV_per_atom": 0, "cohesive_energy_eV_per_atom": 5.8, "band_gap_eV": 3.81, "gap_is_direct": false, "least_direct_gap_eV": 3.86, "density_g_per_cm3": 6.35, "volume_Å3_per_atom": 15.67, "magnetic_order": "none", "formation_energy_with_spin_orbit_eV_per_atom": -2.77, "band_gap_with_spin_orbit_eV": 3.77, "least_direct_gap_with_spin_orbit_eV": 3.83, "dimensions_of_bonding": 3, "is_polar": true, "nearest_neighbours_Å": {"W–O": 1.8, "Na–O": 2.21, "Ba–O": 2.67}, "neighbours": {"Na1": "6 O at 2.24 to 2.38 Å [NaO₆ octahedron, angles 85 to 95°]", "Na2": "5 O (1 at 2.21, 2 at 2.34 and 2 at 2.57 Å)", "Ba": "10 O at 2.67 to 3.16 Å", "W1": "6 O (1 at 1.89, 2 at 1.91 and 3 at 1.95 Å) [WO₆ octahedron]", "W2": "5 O (1 at 1.80, 2 at 1.85 and 2 at 1.90 Å) [WO₅ trigonal bipyramid]", "O1, O2, O4 and O6": "1 W at 1.89 to 1.95 Å, 1 Na at 2.24 to 2.34 Å and 4 Ba at 2.79 to 2.96 Å", "O3 and O5": "1 W at 1.80 to 1.90 Å, 1 Na at 2.21 to 2.38 Å and 4 Ba at 2.84 to 3.16 Å", "O7": "1 W at 1.85 Å, 1 Na at 2.57 Å and 2 Ba at 2.67 Å"}, "shortest_distances_of_other_pairs_Å": {"Ba–W": 3.49, "Na–Ba": 3.5, "Ba–Ba": 3.8}, "lowest_mixture_of_other_formulas": [{"formula": "Ba3WO6", "space_group": "P1", "share_of_atoms": 0.526, "formation_energy_eV_per_atom": -2.94, "structure_is_by_analogy": true}, {"formula": "Na4WO5", "space_group": "P-1", "share_of_atoms": 0.263, "formation_energy_eV_per_atom": -2.176, "structure_is_from": "the Materials Project"}, {"formula": "Ba2WO5", "space_group": "Pnma", "share_of_atoms": 0.21, "formation_energy_eV_per_atom": -2.951, "structure_is_from": "the Materials Project"}], "energy_above_that_mixture_meV_per_atom": -34}, "structure": {"cell": {"a": 8.541, "b": 8.299, "c": 8.398}, "sites": [["Na", "2a", 0, 0, 0], ["Na", "2b", 0.5, 0, 0.4676], ["Ba", "8f", 0.2222, 0.2465, 0.2555], ["W", "2a", 0, 0, 0.5058], ["W", "2b", 0.5, 0, 0.9895], ["O", "2a", 0, 0, 0.2735], ["O", "2a", 0, 0, 0.7309], ["O", "2b", 0.5, 0, 0.204], ["O", "4c", 0.2288, 0, 0.5069], ["O", "4c", 0.2775, 0, 0.9752], ["O", "4d", 0, 0.2301, 0.4987], ["O", "4e", 0.5, 0.2002, 0.8917]], "relaxed_in": "r²SCAN", "before_relaxation": {"source": "a calculated one from the Materials Project", "space_group": "Amm2", "cell": {"a": 8.71, "b": 8.41, "c": 8.579}, "sites": [["Na", "2a", 0, 0, 0], ["Na", "2b", 0.5, 0, 0.4624], ["Ba", "8f", 0.221, 0.2486, 0.2569], ["W", "2a", 0, 0, 0.5041], ["W", "2b", 0.5, 0, 0.985], ["O", "2a", 0, 0, 0.2733], ["O", "2a", 0, 0, 0.7299], ["O", "2b", 0.5, 0, 0.2007], ["O", "4c", 0.2286, 0, 0.5072], ["O", "4c", 0.2774, 0, 0.9766], ["O", "4d", 0, 0.2313, 0.4968], ["O", "4e", 0.5, 0.1994, 0.8818]]}}, "notes_on_the_results": {"notes": ["Through its 6 O, Na1 shares faces with 8 Ba, and corners with 6 W. Through its 5 O, Na2 shares faces with 4 Ba, and corners with 4 Ba and 5 W. Through its 10 O, Ba shares faces with 3 Na, 5 Ba and 2 W, edges with 1 Ba and 2 W, and corners with 1 Na and 9 Ba. Through its 6 O, W1 shares faces with 8 Ba, and corners with 6 Na. Through its 5 O, W2 shares edges with 8 Ba, and corners with 5 Na.", "No moments survive from a start with parallel spins.", "The band gap is indirect, from Γ to the zone-boundary point k = (0, 0, 1). The least direct gap lies at the zone-boundary point k = (0.5, 0, 0). Here k is in the reciprocal axes of the conventional cell."]}, "run_times": {"relaxation_and_ground_state": ["r²SCAN single point, 3 runs (19 atoms): from 9 s (32 k-points) to 46 s (150 k-points) on 4 vCPUs, summing to 82 s.", "r²SCAN relaxation (19 atoms, 32 k-points, 6 steps): 21 s on 4 vCPUs (AMD EPYC).", "r²SCAN single point with band energies, 2 runs (19 atoms, 32 k-points): 11 s (bands at 19 k-points) and 25 s (bands at 59 k-points) on 4 vCPUs.", "r²SCAN+SOC single point with band energies (19 atoms, 32 k-points, bands at 11 k-points): 13 s on 16 vCPUs (AMD EPYC).", "Together these used 13 vCPU-minutes."]}}